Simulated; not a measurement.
{"material": "Fd-3m Pd₁₃Te₃(100) on P4/mmm Ba₂Nb₅O₉(001)", "family": "joints between two conductors", "design": {"substrate": "Ba2Nb5O9", "film": "Pd13Te3", "fit": 1}, "method": "One abrupt interface between two stoichiometric slabs in vacuum, at 0 K, with the film strained to the substrate. Indices are on the axes of each space group's standard setting. Each crystal was relaxed beforehand in r²SCAN+rVV10 in VASP. The learned potential PET-MAD ranked its faces and endings, and with D3 chose the arrangement, and but for magnetic metals and some other magnets set the film's thinning and inner displacements and each slab's far face, which DFT holds as they are. r²SCAN+rVV10 in our DFT code (PAW, 480 eV, dipole correction) relaxed up to 6 Å on each side of the interface, and the same atoms of each slab alone, for up to three pairs of endings. The values are those of the pair with the highest work of separation less the cost of its two cuts, which is the potential's less what the bare slabs gain in DFT.", "check_against_measurements": {"summary": "The works were compared with published values for 30 pairs. The 6 pairs of solid elements, whose values rest on estimated surface energies, were 0.27 J/m² off (root mean square), but the 24 of a metal on a carbide, nitride or boride, mostly measured as liquid drops and then raised by 28% (the median by which the solid metals' calculated surface energies exceed their liquids' measured surface tensions), were 1.3 J/m² too high on average, and their differences hardly beat predicting none (1.15 against 1.26 J/m²). The work functions of 41 faces, nearly all of elements, were 0.31 eV off, and 0.11 eV too low on average. Works between other compounds, and the distance, are unchecked. About a fifth of the library was added after this comparison: most of its magnets, ordered alloys and semimetals, every crystal of over 24 atoms, and those with Pr, Nd or a noble gas.", "properties": {"work of separation": {"bar": "missed, with an error in a change of 1.18 J/m², against a bar of 0.45 and 1.44 for predicting no change", "least_change_taken_as_resolved": "1.45 J/m²"}, "contact potential": {"bar": "missed, with an error in a change of 0.41 eV, against a bar of 0.30 and 0.82 for predicting no change", "least_change_taken_as_resolved": "0.45 eV"}}}, "warnings": ["Only those faces of Pd₁₃Te₃ that have small cells were tried, so it may have one of lower energy.", "Nothing tests how far the two crystals would react in time, or whether this interface could be grown. Other faces, endings or oxygen contents can give very different values."], "substrate": {"formula": "Ba2Nb5O9", "space_group": "P4/mmm", "lattice_lengths_A": [4.168, 4.168, 12.203], "face": "(001)", "cells_in_the_ending": 1, "outer_planes_before_relaxing": "BaO, NbO₂ at 2.1 Å", "on_the_relaxed_bare_face": "each element's outermost atom lies at a depth of 0.0 Å for O, 0.1 Å for Ba and 2.0 Å for Nb", "bare_work_function_eV": 2.0}, "film": {"formula": "Pd13Te3", "space_group": "Fd-3m", "lattice_lengths_A": [12.745, 12.745, 12.745], "face": "(100)", "cells_in_the_ending": 1, "outer_planes_before_relaxing": "Pd₆Te, Pd at 0.3 Å, Pd₆Te₂ at 1.8 Å", "on_the_relaxed_bare_face": "each element's outermost atom lies at a depth of 0.0 Å for Te and 0.1 Å for Pd", "note": "The lattice lengths are the unstrained crystal's, and the bare levels the strained film's.", "bare_work_function_eV": 4.69}, "fit": "1 cell of Pd₁₃Te₃(100) on 5 of Ba₂Nb₅O₉(001), with [01-1] along [120], in 86.9 Å² and 144 atoms; the film is strained by +3.4% and +3.4% in the plane and −5.9% along its normal", "values": {"work_of_separation_J_per_m2": 1.56, "shortest_distance_across_A": 2.2, "contact_potential_eV": 2.69}, "standard_errors": {}, "definitions": {"work_of_separation_J_per_m2": "The energy to part the interface into two relaxed slabs, with the film still strained.", "shortest_distance_across_A": "The shortest distance between an atom of the substrate and one of the film.", "contact_potential_eV": "The film's work function less the substrate's, on the bare faces that join."}, "search": ["the learned potential PET-MAD, with D3's dispersion, relaxed 64 placings of 6 pairs of endings, and has a work of separation of 1.73 J/m² for this one", "Ba₂Nb₅O₉ ends, before relaxing and in one cell of its face, in BaO, NbO₂ at 2.1 Å", "Pd₁₃Te₃ ends, before relaxing and in one cell of its face, in Pd₆Te, Pd at 0.3 Å, Pd₆Te₂ at 1.8 Å"], "other_endings": ["in the same DFT with Pd₁₃Te₃ ending in Pd₃Te, Pd₆Te at 1.6 Å, Pd at 1.8 Å (the cut goes through a plane of Pd₆Te₂, and leaves it partly filled, with Pd₃Te), which ranks 0.10 J/m² behind: contact potential +2.74 eV and work of separation 1.41 J/m², with a bare work function of 4.74 eV for Pd₁₃Te₃ and Pd–O nearest across (its joined cell's furthest atom, of Te, moved 0.80 Å)", "in the same DFT with Ba₂Nb₅O₉ ending in NbO₂, Nb₂O at 2.1 Å, which ranks 0.15 J/m² behind: contact potential +1.59 eV and work of separation 1.41 J/m², with a bare work function of 3.10 eV for Ba₂Nb₅O₉ and Pd–O nearest across (its joined cell's furthest atom, of Te, moved 0.52 Å)"], "bonding": "shortest distance across 2.20 Å (Pd–O, the film's atom first); contacts within 1.17 times their covalent radii and 0.7 Å of both atoms' shortest: Pd–O 1.2 per nm² at 2.20 Å, Pd–Ba 10.4 per nm² at 2.83–3.57 Å, Te–Ba 2.3 per nm² at 3.44–3.83 Å", "structure": {"cell_A": [[4.168, 8.336, 0.0], [-8.336, 4.168, 0.0], [0.0, 0.0, 38.4]], "symbols": "O O Nb Nb Nb O Nb O O Ba O Nb O O O Ba O O Nb Nb Nb O Nb O O Ba O Nb O O O Ba O O Nb Nb Nb O Nb O O Ba O Nb O O O Ba O O Nb Nb Nb O Nb O O Ba O Nb O O O Ba O O Nb Nb Nb O Nb O O Ba O Nb O O O Ba Pd Pd Pd Pd Te Te Pd Pd Pd Pd Pd Pd Pd Pd Te Pd Pd Pd Pd Pd Te Te Pd Pd Pd Pd Pd Pd Pd Pd Te Pd Pd Pd Pd Pd Te Te Pd Pd Pd Pd Pd Pd Pd Pd Te Pd Pd Pd Pd Pd Te Te Pd Pd Pd Pd Pd Pd Pd Pd Te Pd", "substrate_atoms": 80, "positions_from_the_learned_potential_A": [[-4.17, 6.26, 7.63], [-2.09, 4.17, 7.63], [-2.08, 6.26, 7.75], [-4.17, 6.25, 9.69], [-2.08, 4.16, 9.69], [-4.17, 4.17, 9.79], [-2.08, 6.25, 11.75], [-4.17, 6.25, 11.86], [-2.08, 4.17, 11.86], [-4.16, 4.17, 13.81], [-2.12, 6.26, 13.84], [-2.04, 6.25, 15.85], [-4.17, 6.25, 15.85], [-2.06, 4.17, 15.79], [-2.05, 6.19, 17.73], [-4.16, 4.18, 18.04], [-4.17, 10.42, 7.63], [-2.09, 8.34, 7.63], [-2.08, 10.43, 7.75], [-4.17, 10.42, 9.69], [-2.08, 8.33, 9.69], [-4.17, 8.34, 9.79], [-2.08, 10.42, 11.75], [-4.17, 10.42, 11.86], [-2.08, 8.34, 11.86], [-4.16, 8.32, 13.8], [-2.09, 10.42, 13.88], [-2.07, 10.43, 15.88], [-4.17, 10.42, 15.82], [-2.07, 8.33, 15.85], [-2.16, 10.46, 17.78], [-3.98, 8.16, 18.04], [0.0, 2.09, 7.63], [-6.25, 4.17, 7.63], [-6.25, 6.26, 7.75], [0.0, 2.08, 9.69], [-6.25, 4.16, 9.69], [-8.33, 4.17, 9.79], [-6.25, 6.25, 11.75], [-0.0, 2.08, 11.86], [-6.25, 4.17, 11.86], [-8.32, 4.18, 13.81], [-6.26, 6.25, 13.88], [-6.23, 6.25, 15.89], [0.0, 2.1, 15.84], [-6.23, 4.17, 15.83], [-6.28, 6.2, 17.81], [-0.0, 0.04, 18.08], [0.0, 6.26, 7.63], [2.08, 4.17, 7.63], [2.09, 6.26, 7.75], [0.0, 6.25, 9.69], [-6.25, 8.33, 9.69], [0.0, 4.17, 9.79], [2.09, 6.25, 11.75], [-0.0, 6.25, 11.86], [-6.25, 8.34, 11.86], [0.02, 4.16, 13.79], [2.08, 6.26, 13.84], [2.15, 6.24, 15.86], [-0.01, 6.25, 15.75], [-6.22, 8.33, 15.84], [1.94, 6.3, 17.71], [0.02, 4.26, 17.9], [-4.17, 2.09, 7.63], [2.08, 8.34, 7.63], [-2.08, 2.09, 7.75], [0.0, 10.42, 9.69], [2.09, 8.33, 9.69], [0.0, 8.34, 9.79], [-2.08, 2.08, 11.75], [-0.0, 10.42, 11.86], [2.08, 8.34, 11.86], [0.02, 8.34, 13.8], [-2.09, 2.09, 13.86], [-2.06, 2.09, 15.88], [-4.17, 2.09, 15.85], [2.12, 8.36, 15.82], [-2.11, 2.13, 17.78], [0.15, 8.32, 17.95], [-4.23, 11.23, 30.76], [-6.0, 7.7, 30.77], [1.27, 6.28, 30.65], [-3.17, 8.5, 30.64], [-5.03, 4.24, 30.71], [-1.04, 2.22, 30.7], [-2.0, 5.29, 30.63], [0.09, 9.4, 30.61], [-3.05, 3.2, 29.32], [-7.2, 5.3, 29.41], [-2.01, 10.65, 29.29], [0.12, 4.12, 29.28], [-4.2, 6.29, 29.27], [2.31, 8.48, 29.27], [-0.97, 7.35, 29.62], [-5.12, 9.47, 29.0], [-2.75, 8.29, 27.93], [0.85, 6.49, 27.93], [0.07, 9.43, 27.76], [-1.98, 5.32, 27.77], [-6.18, 7.35, 27.8], [-4.05, 11.58, 27.81], [-1.08, 2.24, 27.65], [-4.99, 4.2, 27.65], [-7.21, 5.3, 26.43], [-5.12, 9.47, 26.28], [2.22, 8.29, 26.29], [-4.12, 6.48, 26.28], [0.23, 4.3, 26.28], [-2.13, 10.47, 26.28], [-3.04, 3.21, 26.28], [-0.95, 7.38, 26.12], [-2.07, 5.14, 24.91], [0.16, 9.63, 24.91], [-5.04, 4.25, 24.78], [-0.97, 2.13, 24.9], [1.08, 6.29, 24.83], [-3.08, 8.48, 24.8], [-3.78, 12.21, 24.33], [-6.25, 7.19, 24.68], [-5.01, 9.91, 23.48], [-1.05, 7.45, 23.32], [-0.0, 4.25, 23.41], [-1.88, 10.43, 23.31], [1.94, 8.29, 23.39], [-3.82, 6.4, 23.31], [-6.41, 5.37, 22.79], [-2.85, 3.09, 23.13], [-0.52, 1.71, 22.23], [-4.81, 3.9, 21.4], [-5.89, 7.79, 21.92], [-3.5, 11.76, 21.39], [0.02, 9.45, 21.69], [-1.9, 5.03, 21.58], [-3.24, 8.72, 21.71], [0.86, 6.16, 21.7], [-1.29, 7.38, 20.5], [-2.41, 2.66, 20.29], [-3.92, 6.33, 20.55], [2.2, 8.32, 20.66], [-1.67, 10.13, 19.89], [0.13, 3.71, 20.62], [-5.21, 10.0, 20.6], [-6.53, 5.77, 20.09]], "relaxed_positions_A": [[-4.17, 6.26, 7.63], [-2.09, 4.17, 7.63], [-2.08, 6.26, 7.75], [-4.17, 6.25, 9.69], [-2.08, 4.16, 9.69], [-4.17, 4.17, 9.79], [-2.08, 6.25, 11.75], [-4.17, 6.25, 11.86], [-2.08, 4.17, 11.86], [-4.16, 4.17, 13.84], [-2.11, 6.26, 13.83], [-2.04, 6.25, 15.86], [-4.16, 6.25, 15.86], [-2.06, 4.16, 15.8], [-2.03, 6.2, 17.73], [-4.15, 4.2, 17.99], [-4.17, 10.42, 7.63], [-2.09, 8.34, 7.63], [-2.08, 10.43, 7.75], [-4.17, 10.42, 9.69], [-2.08, 8.33, 9.69], [-4.17, 8.34, 9.79], [-2.08, 10.42, 11.75], [-4.17, 10.42, 11.86], [-2.08, 8.34, 11.86], [-4.15, 8.33, 13.83], [-2.08, 10.42, 13.87], [-2.06, 10.43, 15.88], [-4.17, 10.42, 15.82], [-2.06, 8.33, 15.85], [-2.18, 10.45, 17.78], [-4.02, 8.23, 17.95], [0.0, 2.09, 7.63], [-6.25, 4.17, 7.63], [-6.25, 6.26, 7.75], [0.0, 2.08, 9.69], [-6.25, 4.16, 9.69], [-8.33, 4.17, 9.79], [-6.25, 6.25, 11.75], [0.0, 2.08, 11.86], [-6.25, 4.17, 11.86], [-8.32, 4.17, 13.84], [-6.25, 6.25, 13.87], [-6.23, 6.24, 15.89], [0.0, 2.09, 15.83], [-6.24, 4.17, 15.83], [-6.31, 6.21, 17.79], [0.01, 0.01, 18.01], [0.0, 6.26, 7.63], [2.08, 4.17, 7.63], [2.09, 6.26, 7.75], [0.0, 6.25, 9.69], [-6.25, 8.33, 9.69], [0.0, 4.17, 9.79], [2.09, 6.25, 11.75], [0.0, 6.25, 11.86], [-6.25, 8.34, 11.86], [0.02, 4.17, 13.83], [2.09, 6.25, 13.83], [2.14, 6.24, 15.86], [0.0, 6.25, 15.76], [-6.22, 8.33, 15.84], [1.98, 6.27, 17.71], [0.03, 4.21, 17.88], [-4.17, 2.09, 7.63], [2.08, 8.34, 7.63], [-2.08, 2.09, 7.75], [0.0, 10.42, 9.69], [2.09, 8.33, 9.69], [0.0, 8.34, 9.79], [-2.08, 2.08, 11.75], [0.0, 10.42, 11.86], [2.08, 8.34, 11.86], [0.02, 8.34, 13.83], [-2.09, 2.08, 13.85], [-2.06, 2.09, 15.88], [-4.17, 2.08, 15.86], [2.12, 8.34, 15.82], [-2.09, 2.11, 17.77], [0.13, 8.3, 17.92], [-4.21, 11.24, 30.8], [-5.98, 7.71, 30.8], [1.29, 6.29, 30.68], [-3.15, 8.51, 30.68], [-5.01, 4.25, 30.74], [-1.02, 2.23, 30.73], [-1.98, 5.3, 30.66], [0.11, 9.41, 30.64], [-3.04, 3.21, 29.36], [-7.18, 5.31, 29.44], [-1.99, 10.66, 29.32], [0.14, 4.13, 29.31], [-4.18, 6.3, 29.31], [2.33, 8.49, 29.31], [-0.95, 7.36, 29.65], [-5.1, 9.48, 29.03], [-2.73, 8.3, 27.97], [0.87, 6.49, 27.97], [0.09, 9.44, 27.79], [-1.96, 5.33, 27.8], [-6.16, 7.36, 27.84], [-4.03, 11.59, 27.84], [-1.06, 2.25, 27.69], [-4.97, 4.21, 27.68], [-7.19, 5.31, 26.47], [-5.1, 9.48, 26.32], [2.24, 8.3, 26.32], [-4.1, 6.49, 26.32], [0.25, 4.31, 26.32], [-2.11, 10.48, 26.32], [-3.02, 3.22, 26.32], [-0.93, 7.39, 26.16], [-2.05, 5.15, 24.95], [0.18, 9.64, 24.95], [-5.04, 4.26, 24.84], [-0.94, 2.14, 24.93], [1.07, 6.31, 24.85], [-3.08, 8.49, 24.79], [-3.79, 12.08, 24.45], [-6.22, 7.23, 24.7], [-5.05, 9.86, 23.51], [-1.01, 7.52, 23.39], [-0.01, 4.27, 23.45], [-1.8, 10.47, 23.3], [2.0, 8.32, 23.45], [-3.8, 6.34, 23.31], [-6.46, 5.33, 22.89], [-2.86, 3.08, 23.16], [-0.52, 1.77, 22.23], [-4.81, 3.97, 21.41], [-5.92, 7.76, 21.98], [-3.48, 11.77, 21.43], [0.02, 9.44, 21.65], [-2.1, 5.01, 21.49], [-3.22, 8.74, 21.78], [0.91, 6.21, 21.83], [-1.28, 7.34, 20.6], [-2.4, 2.63, 20.29], [-4.02, 6.47, 20.51], [2.26, 8.32, 20.71], [-1.67, 10.15, 19.9], [0.09, 3.85, 20.69], [-5.21, 9.97, 20.68], [-6.63, 5.78, 20.14]], "largest_force_eV_per_A": 0.028}, "run_times": ["structure search with the learned potential PET-MAD and D3 (144 atoms): 748 s on 16 vCPUs (AMD EPYC).", "r²SCAN+rVV10 relaxation of a slab in our DFT code, 4 runs (64 to 144 atoms): 56 to 379 s each on 16 vCPUs (AMD EPYC, Intel Xeon).", "r²SCAN+rVV10 single point of a slab in our DFT code, 4 runs (64 to 144 atoms): 77 to 682 s each on 16 vCPUs (AMD EPYC).", "r²SCAN+rVV10 relaxation of a slab in our DFT code, 4 runs (80 to 144 atoms): 613 to 3,810 s each on 16 vCPUs (AMD EPYC, Intel Xeon).", "r²SCAN+rVV10 single point of a slab in our DFT code, 3 runs (80 to 144 atoms): 195 to 4,130 s each on 16 vCPUs (AMD EPYC)."]}